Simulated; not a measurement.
{"formula": "Ca5SnSe6", "space_group": "C2/m", "property": "relaxed structure and formation energy", "method": {"name": "r²SCAN+rVV10", "program": "dft", "known_error": "On compounds with a large volume per atom in our tests, it missed measured formation enthalpies by 0.06 eV per atom and volumes by 1.7% on average. Its competing phases and elements may have used any of our builds. Put on one zero, their energies agreed within 0.13 meV per atom in nine of ten, but about one magnetic run in fifty ended in another state."}, "notes": ["A learned potential took the relaxation's first steps, and DFT finished it. No distortion of lower symmetry was looked for, except any that an order of spins or orbitals brings, so the crystal may be unstable against one.", "The values with spin–orbit coupling rest on a further run, with no atom moved. All the others leave it out.", "The hull is built from a list of measured and predicted phases of these elements, in the same method. Most of those were relaxed by a learned potential and then loosely by DFT, which in a few left the potential's cell as it was.", "A label such as Ca1 counts that element's sites, in the structure's order.", "The formation energy is relative to fcc Ca, grey Sn and trigonal Se.", "Our list of phases has no other structure of this formula, so none was compared.", "The gap in r²SCAN+rVV10 is typically 20 to 30% too narrow, by our tests."], "structure": {"cell": {"a": 7.272, "b": 12.596, "c": 7.268, "beta": 109.49}, "sites": [["Ca", "2a", 0, 0, 0], ["Ca", "4g", 0, 0.3353, 0], ["Ca", "4h", 0, 0.1672, 0.5], ["Sn", "2d", 0, 0.5, 0.5], ["Se", "4i", 0.2464, 0, 0.7521], ["Se", "8j", 0.2471, 0.1687, 0.2476]], "relaxed_in": "r²SCAN+rVV10", "before_relaxation": {"source": "a calculated one from the Alexandria database", "space_group": "C2/m", "cell": {"a": 7.342, "b": 12.717, "c": 7.337, "beta": 109.5}, "sites": [["Ca", "2a", 0, 0, 0], ["Ca", "4g", 0, 0.3355, 0], ["Ca", "4h", 0, 0.1673, 0.5], ["Sn", "2d", 0, 0.5, 0.5], ["Se", "4i", 0.2461, 0, 0.7521], ["Se", "8j", 0.247, 0.1688, 0.2474]]}}, "values": {"formation_energy_eV_per_atom": -2.001, "energy_above_hull_meV_per_atom": 26, "cohesive_energy_eV_per_atom": 4.56, "band_gap_eV": 2.11, "gap_is_direct": false, "least_direct_gap_eV": 2.42, "density_g_per_cm3": 4.2, "volume_Å3_per_atom": 26.15, "magnetic_order": "none", "formation_energy_with_spin_orbit_eV_per_atom": -1.997, "band_gap_with_spin_orbit_eV": 2.1, "least_direct_gap_with_spin_orbit_eV": 2.41, "dimensions_of_bonding": 3, "is_polar": false, "nearest_neighbours_Å": {"Ca–Se": 2.93, "Sn–Se": 3.0}, "neighbours": {"Ca1": "6 Se (2 at 2.93 and 4 at 2.97 Å) [CaSe₆ octahedron]", "Ca2": "6 Se (2 at 2.95, 2 at 2.96 and 2 at 2.97 Å) [CaSe₆ octahedron]", "Ca3": "6 Se (2 at 2.96 and 4 at 2.97 Å) [CaSe₆ octahedron]", "Sn": "6 Se at 3.00 Å [SnSe₆ octahedron]", "Se1": "5 Ca (1 at 2.93, 2 at 2.96 and 2 at 2.97 Å) and 1 Sn at 3.00 Å", "Se2": "5 Ca (1 at 2.95, 1 at 2.96 and 3 at 2.97 Å) and 1 Sn at 3.00 Å"}, "lowest_mixture_of_other_formulas": [{"formula": "CaSe", "space_group": "Fm-3m", "share_of_atoms": 0.833, "formation_energy_eV_per_atom": -2.337, "structure_is_from": "the Materials Project"}, {"formula": "SnSe", "space_group": "Pnma", "share_of_atoms": 0.167, "formation_energy_eV_per_atom": -0.478, "structure_is_from": "the Materials Project"}], "energy_above_that_mixture_meV_per_atom": 26}, "notes_on_the_results": {"notes": ["Through their 6 Se, Ca1 and Ca2 each share edges with 10 Ca and 2 Sn, and corners with 4 Ca (Ca–Se–Ca 178 to 179°) and 2 Sn. Through its 6 Se, Ca3 shares edges with 9 Ca and 3 Sn, and corners with 6 Ca (Ca–Se–Ca 178 to 179°). Through its 6 Se, Sn shares edges with 12 Ca, and corners with 6 Ca.", "The relaxed crystal is itself among the listed phases, one from Alexandria.", "No moments survive from a start with parallel spins.", "The band gap is indirect, from a point near k = (0.22, 0, 0.31) to the zone-boundary point k = (0, 1, 0). The least direct gap lies at the zone-boundary point k = (0, 1, 0). Here k is in the reciprocal axes of the conventional cell."]}, "run_times": {"relaxation_and_ground_state": ["The learned potential PET-MAD, first guess at the structure, which DFT may not use (12 atoms): 7 s on 4 vCPUs (AMD EPYC).", "r²SCAN+rVV10 single point, 2 runs (12 atoms): 10 s (3×3×3 k-mesh) and 31 s (36 k-points, spin-polarised) on 4 vCPUs (AMD EPYC).", "r²SCAN+rVV10 single point (12 atoms, 5×5×5 k-mesh): 9 s on 16 vCPUs (AMD EPYC).", "r²SCAN+rVV10 relaxation (12 atoms, 36 k-points, 5 steps): 12 s on 16 vCPUs (AMD EPYC).", "r²SCAN+rVV10 single point with band energies, 2 runs (12 atoms, 36 k-points): 6 s (bands at 38 k-points) and 21 s (bands at 80 k-points) on 16 vCPUs (AMD EPYC).", "r²SCAN+rVV10+SOC single point with band energies (12 atoms, 3×3×3 k-mesh, bands at 11 k-points): 20 s on 16 vCPUs (AMD EPYC).", "Together these used 21 vCPU-minutes."]}}